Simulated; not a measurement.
{"formula": "Rb2BaAcF8", "space_group": "I-4m2", "property": "magnetocrystalline anisotropy and orbital moments", "method": {"name": "r²SCAN with spin–orbit coupling, by second variation with a local stand-in for r²SCAN's exchange–correlation kernel in the spins' response", "program": "dft", "known_error": "On 20 ferromagnetic metals in our tests, given their measured structures and orders, it had the measured easy direction for 15 and the anisotropy constant within a factor of two for 10, but another order can reverse its sign."}, "notes": ["These values belong to the calculated collinear order, which may well not be the real one, and another order would have others.", "The finest k-mesh has 1,176 points, with 139 empty bands and a smearing of 0.1 eV.", "The remaining notes are on the crystal's structure and ground state.", "r²SCAN can give a metal moments that are too large, or that the real one lacks, and can choose the wrong order."], "caution": "The crystal's structure or ground state is in some doubt; see the notes after the results.", "values": {"anisotropy_constant_MJ_per_m3": null}, "structure": {"cell": {"a": 6.304, "c": 12.417}, "sites": [["Rb", "2a", 0, 0, 0], ["Rb", "2c", 0, 0.5, 0.25], ["Ba", "2b", 0, 0, 0.5], ["Ac", "2d", 0, 0.5, 0.75], ["F", "16j", 0.2147, 0.2606, 0.6301]], "relaxed_in": "r²SCAN", "starting_structure": "a calculated one from the Alexandria database"}, "ground_state": {"method": "r²SCAN", "program": "dft", "energy_above_hull_meV_per_atom": 81, "magnetic_order": "ferromagnetic", "kind_of_order_is_decided_in_this_method": false}, "notes_on_the_results": {"notes": ["None of the figures below is given as a value, since it is an oxide or a halide that comes out as a metal, which is often false and then spoils the anisotropy.", "Spin–orbit coupling is added to the collinear state by second variation. In r²SCAN the spin moments within atomic spheres are F 0.13 μB.", "The spins come out lying in the plane at right angles to c. Along c they cost 0.47 meV per magnetic atom more, so K = −2.44 MJ/m³, to within about 0.75 from the k-points and their smearing.", "Orbital moments within atomic spheres, in second variation, with the spins along c and then along a, and positive where parallel to the atom's spin: F 0.013 and 0.010 μB.", "The remaining notes are on the crystal's structure and ground state.", "The magnetic order is undecided, since a rougher run with opposed spins, which are slight within the atomic spheres, ended near or below parallel spins and wasn't followed up.", "The ground state's Fermi level lies less than 0.1 eV below a gap of about 7.3 eV, with 1 hole between them for every 12 atoms. The crystal's carriers and moments are those of holes in its anions' p bands. A functional without exact exchange spreads such holes too far, and so can a hybrid on the same symmetric structure. A real crystal would probably trap them, on single anions or in bonds between two, and not be a magnetic metal.", "Spin–orbit coupling takes the ground state's density of states at the Fermi level from 1.17 to 0.94 per eV per atom. So large a change may come from a sharp peak, and is then unreliable."]}, "run_times": {"this_property": ["r²SCAN single point with force-theorem magnetic anisotropy, 2 runs (12 atoms, 147 k-points, spin-polarised): 68 s and 3.7 min (1,176-point k-mesh for the non-self-consistent bands) on 16 vCPUs (Intel Xeon).", "pymatgen, Ewald sums of magnetic dipoles: 2 s on 4 vCPUs (AMD EPYC).", "Together these used 78 vCPU-minutes."]}}